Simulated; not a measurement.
{"formula": "MgCdO2", "space_group": "R-3m", "property": "point defect", "of": {"defect": "O vacancy"}, "method": {"name": "r²SCAN supercell at one k-point, searched from several starting structures in PBEsol, relaxed in VASP, given its energies by single points in our DFT code, corrected for its size, and set against HSE06's band edges", "program": "VASP 6.6.1 for the supercells' structures, with our DFT code for their energies, our DFT code for the band edges and the permittivity, and pydefect 0.10.1 for the correction", "known_error": "Seven anion vacancies' levels were 0.6 eV from measured ones on average; formation energies were 0.5 eV off for Schottky and Frenkel pairs, nearly all in halides, and a like calculation of neutral oxygen vacancies was 0.8 eV off. All those tests but the oxygen vacancies' had VASP's energies for the supercells, and not our DFT code's. The cells weren't relaxed again in our DFT code, which would usually change the energies only slightly. A capture's relaxation and emission peak are more sensitive to that."}, "notes": ["Charges from +2 to 0 were calculated, in a supercell of 72 atoms whose images lie 9.5 Å apart. There, at one mean-value k-point, away from Γ, VASP relaxed six defect structures with PBEsol, and then, with r²SCAN, the best at each charge that the defect held. A relaxation stops, often at its first step in the second functional, once it is predicted to gain under 4 meV more in the first or 8 meV in the second, and that gain is counted. One that runs out of steps may have up to 50 meV left. The size correction (after Kumagai and Oba) uses a static permittivity of 13.5 to 14.9 by axis.", "The remaining notes are on the crystal's structure and ground state.", "The gap of an oxide of Zn, Cd, In or tetravalent Sn in r²SCAN is often half the real one."], "caution": "Some of these results are doubtful; see the notes after them.", "values": {"host_band_gap_eV": 2.93, "stable_charges": [2, 1, 0], "further_charges_may_be_stable": true, "transition_levels": [{"charges": "+2/+1", "above_valence_band_eV": 2.13, "below_conduction_band_eV": 0.8}, {"charges": "+1/0", "above_valence_band_eV": 2.35, "below_conduction_band_eV": 0.58}], "formation_energy_with_fermi_level_at_valence_band_top_eV": {"+2": -2.73, "+1": -0.59, "0": 1.76}, "formation_energy_with_fermi_level_in_mid_gap_eV": 0.21, "growth_for_these_energies": {"favours_the_defect": "most", "chemical_potentials_from_elements_at_0_K_eV": {"O": -2.51}, "in_equilibrium_with": ["the phases into which the crystal would decompose, in its place", "elemental Cd", "solid CdO from the Materials Project"]}, "opposite_growth": {"chemical_potentials_from_elements_at_0_K_eV": {"O": -1.1}, "in_equilibrium_with": ["the phases into which the crystal would decompose, in its place", "O₂ gas at 1000 K and 1 bar"], "adds_to_formation_energy_eV": 1.41}, "unpaired_electrons": {"+2": 0, "+1": 1, "0": 0}}, "structure": {"cell": {"a": 3.139, "c": 15.717}, "sites": [["Mg", "3a", 0, 0, 0], ["Cd", "3b", 0, 0, 0.5], ["O", "6c", 0, 0, 0.2604]], "relaxed_in": "r²SCAN", "starting_structure": "a calculated one from the Open Quantum Materials Database"}, "ground_state": {"method": "r²SCAN", "program": "our DFT code", "energy_above_hull_meV_per_atom": 59, "magnetic_order": "none"}, "notes_on_the_results": {"notes": ["Aligned by the mean electrostatic potential, HSE06's valence-band top lies 0.76 eV below r²SCAN's, and its conduction-band bottom 0.13 eV above r²SCAN's, whose gap is 2.04 eV with the supercell's settings. Unless it is said below, a deep level stays put while those edges move, so its depth changes by that edge's shift.", "The formation energies and levels are from single points in our DFT code with r²SCAN, at the same k-point, on the structures that VASP relaxed: the perfect cell's and the defect's at charges of +2, +1 and 0. The elements' energies are our DFT code's too, as the chemical potentials are. The structures, the spins, the orbitals that decide which states count and the relaxation that follows a capture are VASP's. So are r²SCAN's own gap and band edges above.", "At a charge of +2, its 3 nearest Mg (at first 2.14 Å away) move about 0.2 Å outwards, and its 3 nearest Cd (at first 2.34 Å away) move about 0.05 Å outwards. At a charge of +1, with one unpaired electron, its 3 nearest Mg (at first 2.14 Å away) move about 0.15 Å outwards, and its 3 nearest Cd (at first 2.34 Å away) move about 0.05 Å inwards. At a charge of 0, its 3 nearest Mg (at first 2.14 Å away) move about 0.15 Å outwards, and its 3 nearest Cd (at first 2.34 Å away) move about 0.15 Å inwards.", "These energies put the crystal 59 meV per atom above its competing phases of other formulas, so it is taken as level with them, which narrows the chemical potentials' range or fixes them.", "No figures are given for its capture of a hole at a charge of +1, since the runs don't settle how much energy the atoms then give to phonons.", "No run was made at a negative charge, since the search stops where PBEsol shows no level of the defect's own for more electrons, so such a state isn't ruled out.", "O₂ is taken as no richer than at 1000 K and 1 bar, and all else is at 0 K. With the Fermi level less than 1.36 eV above the valence-band top its energy is below zero, so it would form until it had pushed the Fermi level back. No growth is in equilibrium with so unstable a crystal. Its own atoms' chemical potentials are on average 0.06 eV higher than those that are used, and one element's may be many times that, which would shift the formation energies, but not the levels.", "The charge +1 is stable by only 0.11 eV, which is within this method's error, so it may not be stable at all. HSE06 often makes so wide a gap too narrow, by a few tenths of an eV or, in the widest, by over 2 eV, so levels may lie further from one edge or both than is given, and one just inside the true gap may be missed. The edges' error also passes into the formation energies of charged states, and of those with a shallow or localised carrier."]}, "run_times": {"this_property": ["Our DFT code, r²SCAN single point, 5 runs: from 2 s (4 atoms, 256 k-points) to 36 s (71 atoms, 1 k-point, spin-polarised, charged cell) on 4 vCPUs (Intel Xeon), summing to 2.0 min.", "Our DFT code, HSE06 single point with band energies (4 atoms, 256 k-points, bands at 2 k-points): 16 s on 16 vCPUs (AMD EPYC).", "Our DFT code, r²SCAN single point with band energies (4 atoms, 500 k-points, bands at 4 k-points): 9 s on 4 vCPUs (Intel Xeon Platinum 8124M).", "Our DFT code, r²SCAN DFPT Γ-point phonons, permittivity and Born charges with their ground state (4 atoms, 432 k-points, further k-points of its own for the field's response): 20 s on 4 vCPUs (Intel Xeon 6975P-C).", "pydefect, finite-size charge corrections, 8 runs: 2 to 3 s each on 4 vCPUs, summing to 21 s.", "Its runs, timed or not, include those on the perfect crystal, and any on an element, but not those behind its hull of competing phases."]}}